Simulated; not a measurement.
{"formula": "BaGd2O4", "space_group": "Pnma", "property": "core-level shift in X-ray photoemission", "of": {"line": "Ba 3d", "reference": "barium, in space group 229"}, "method": {"name": "r²SCAN without spin–orbit coupling, with a core electron taken out of one atom in a supercell of 84 atoms, and the valence electrons relaxed (ΔSCF). Our own script subtracts the reference crystal's result", "program": "VASP 6.6.1, with our DFT code and pydefect 0.10.1 for a charged supercell's images", "known_error": "Our only tests on magnets were ten lines of Fe, Co, Ni, NiO, Co₃Sn₂S₂, CuBi₂O₄ and VN (to which r²SCAN gives moments), of which divalent Cu's lay 1.5 eV below the measured one, and the others from 0.7 below to 0.4 above, while in ionic oxides without moments most lines were about 1 eV too high."}, "notes": ["The spins were started in the crystal's antiferromagnetic order. The reference, barium, is calculated with no moments allowed, so any shift includes what the moments themselves do.", "The hole leaves the supercell charged. The screening part includes a correction of +0.39 eV for its periodic images, with the electrons' permittivity of 4.6 to 4.8 that our DFT code gives in PBEsol.", "Counted from the valence band's top, as the known error's measurements of such crystals are too, a shift tells as much of that top as of the atom's charge. Counted from the Fermi level, as most spectra are, the line would lie higher by up to that top's real distance from the conduction band. The top is r²SCAN's, whose error differs between kinds of state, so a small shift between two crystals with unlike tops may be the functional's.", "The f states of Gd are treated as ordinary bands, without spin–orbit coupling or a correction for their correlation. If they lie at the valence band's top, the energy, which is counted from there, is less sure than usual.", "A positive shift is a higher binding energy than the reference's. The initial-state part is from the level's depth in the ground state, and the screening part is positive where the hole is screened less well than in the reference. Satellites, vibrations and surfaces are left out.", "The level's depth is from the crystal's own cell, and the screening part from two runs of the supercell with the same settings, with the hole and without. There the hole's atom is a species of its own, and the others may have softer PAW files.", "The reference was calculated at its measured structure.", "The remaining notes are on the crystal's structure and ground state.", "The gap in r²SCAN is typically 20 to 30% too narrow, by our tests.", "r²SCAN can choose the wrong magnetic order, or give one to a crystal that really has none."], "values": {"binding_energy_from_the_valence_band_top_eV": 778.0, "binding_energy_shift_eV": -2.5, "initial_state_part_eV": -4.14, "screening_part_eV": 1.65, "counted_from": "the valence band's top", "reference_counted_from": "the Fermi level"}, "structure": {"cell": {"a": 10.499, "b": 3.514, "c": 12.26}, "sites": [["Ba", "4c", 0.2475, 0.25, 0.1484], ["Gd", "4c", 0.0759, 0.25, 0.3887], ["Gd", "4c", 0.0773, 0.25, 0.8898], ["O", "4c", 0.071, 0.25, 0.575], ["O", "4c", 0.2897, 0.25, 0.836], ["O", "4c", 0.3817, 0.25, 0.5187], ["O", "4c", 0.4826, 0.25, 0.2829]], "relaxed_in": "r²SCAN", "starting_structure": "a calculated one from the Materials Project"}, "ground_state": {"method": "r²SCAN", "program": "our DFT code", "energy_above_hull_meV_per_atom": 0, "magnetic_order": "antiferromagnetic"}, "notes_on_the_results": {"notes": ["The remaining notes are on the crystal's structure and ground state.", "An estimate puts this formula's other structure higher. It rests on a stored DFT result in our DFT code's r²SCAN."]}, "run_times": {"this_property": ["Our DFT code, PBEsol DFPT permittivity and Born charges with their ground state (28 atoms, 24 k-points, 128-point k-mesh for the field's response in a reduced basis, spin-polarised): 7.7 min on 16 vCPUs (AMD EPYC).", "pydefect, image-charge correction: 2 s on 4 vCPUs (AMD EPYC).", "Its runs, timed or not, include those on its reference."]}}